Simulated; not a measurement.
{"formula": "Y2SnSe4", "space_group": "Fd-3m", "property": "Bader charges", "method": {"name": "r²SCAN+rVV10, with Bader's analysis of the density", "program": "our DFT code", "known_error": "In our tests on over 100 crystals, our DFT code's and VASP's mean charges of an element differed by 0.01 e in the median, and by about 0.3 e at most, in perchlorates, where our DFT code's match a calculation with all the electrons."}, "notes": ["A Bader charge is not an oxidation state: in a salt it's usually smaller, and in an alloy it also counts how the atoms share the space.", "Our own script averages the atoms' charges, and gives any maximum of the density on a bond between two like atoms of a non-metal or metalloid to those atoms.", "The values leave out spin–orbit coupling.", "The remaining notes are on the crystal's structure and ground state.", "The gap in r²SCAN+rVV10 is typically 20 to 30% too narrow, by our tests."], "values": {"mean_charges_e": {"Y": 1.97, "Sn": 1.0, "Se": -1.24}, "mean_basin_volumes_Å3": {"Y": 15.4, "Sn": 30.1, "Se": 38.4}}, "structure": {"origin_choice": 2, "cell": {"a": 11.976}, "sites": [["Y", "16c", 0, 0, 0], ["Sn", "8b", 0.375, 0.375, 0.375], ["Se", "32e", 0.2386, 0.2386, 0.2386]], "relaxed_in": "r²SCAN+rVV10", "starting_structure": "a calculated one from the Open Quantum Materials Database"}, "ground_state": {"method": "r²SCAN+rVV10", "program": "our DFT code", "energy_above_hull_meV_per_atom": 84, "magnetic_order": "none"}, "run_times": {"this_property": ["Our DFT code, r²SCAN+rVV10 single point with Bader charges (14 atoms, 5×5×5 k-mesh): 31 s on 4 vCPUs (AMD EPYC)."]}}